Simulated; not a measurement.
{"material": "amorphous Ti₀.₉Sm₀.₁O₁.₉₅ on Si", "family": "amorphous insulators on silicon, germanium and other cubic channels", "design": {"channel": "Si", "host": "Ti", "guest": "Sm", "share": 0.1, "nitrogen": 0}, "what": "one periodic stack of amorphous Ti₀.₉Sm₀.₁O₁.₉₅ and Si(001), with two interfaces", "formula": "Sm4Ti35O92Si88", "method": "A stack is periodic, with two abrupt interfaces on Si(001), and has no native oxide, interlayer, hydrogen or fixed charge. The insulator has just enough extra anions to take the electrons of the faces' cut bonds. The insulator was melted and quenched between the faces by the learned potential PET-MAD, with every mass set to 25 u, under restraints that keep the channel whole, its back bonds free of anions, the anions apart and the film unpolarised. Then r²SCAN relaxed it for up to about eight steps at one k-point, with the channel's inner planes held, and lined up the two sides by the potentials at their atoms. The insulator's edges are medians over 6 cells of the glass alone, which PET-MAD quenched and r²SCAN relaxed. They are from PBE0 with 1/ε∞ of exact exchange, in one snapshot of PET-MAD's zero-point and 300 K vibrations. The channel's edges are HSE06's at r²SCAN's lattice, with the valence edge raised as spin–orbit coupling raises r²SCAN's. The code is our DFT code, but for the channel's lattice and spin–orbit shift and the glass's ε∞, which are VASP's.", "check_against_measurements": {"summary": "This method failed its check, against internal photoemission from one group on 12 channels and photoemission from seven groups on silicon. Between channels, a change in the insulator's conduction edge over the channel's valence edge was 0.68 eV off (root mean square), where 0.5 was allowed and predicting no change gives 0.70. A change of insulator was 0.69 eV off for electrons, against 0.64, and 0.87 for holes, against 0.92. Without silica, both were about twice as far off as predicting no change. Against internal photoemission, the conduction edges of insulators other than silica lay 0.5 eV too low on silicon, on average, and 0.5 eV too high on germanium. Barriers for holes were 0.7 eV too high on average, and Al₂O₃'s and HfO₂'s on silicon 0.9 to 2.3 eV too high. Nine of the alloy channels weren't compared, SiGe among them. The channel's gap, which the barrier for electrons subtracts, is unchecked, as are the density, the permittivity and the bonds.", "properties": {}}, "known_limit": "Where our DFT code holds a lanthanide's 4f shell in the core, it uses pslibrary's PAW files with an added f projector. That projector was set by agreement with VASP, so a repeat in VASP isn't wholly independent.", "caveats": ["The potential feels no long-range field, and it sets where the ions near the interface end up, and so the interface's dipole. Melting eight pairs again in r²SCAN moved their mean barriers by up to 0.7 eV, and the standard errors leave that out.", "A stack has a gap if r²SCAN gives it over 0.3 eV at its one k-point. The others are averaged in, and the mean is unsound if they are the majority.", "The learned potential treated Sm as Y. DFT has Sm with its 4f shell in the core, so the edges leave out any 4f levels.", "By our own rule, a cell is partly crystallised if its cations' strongest Bragg peak is over half a perfect crystal's. Glassy ones have 0.15 to 0.4 of it, and some lie between.", "The hybrid's gaps of these glasses can miss those of real films by about 2 eV either way. Silica's is 9.9 eV against a measured 8.9 (Afanas'ev and Stesmans, 2000)."], "against_photoemission": "This very pair wasn't compared. In the check's TiO₂ on Si, the barrier for holes is 1.13 eV above one group's measured value. This design may miss by another amount.", "this_stack": {"electron_barrier_ev": -0.027, "hole_barrier_ev": 3.661, "r2scan_gap_at_one_k_point_ev": 0.101}, "mean_of_all_stacks": {"electron_barrier_ev": 0.217, "hole_barrier_ev": 3.417, "percent_with_a_gap": 50.0}, "partly_crystallised": false, "strongest_bragg_peak_of_the_cations": 0.206, "mean_atom_of_the_channel_faces": {"bonds_to_insulator_anions": 2.0, "bonds_to_insulator_cations": 0.0, "bonds_along_the_face": 0.0, "share_with_under_four_bonds": 0.0}, "largest_force_left_ev_angstrom": 0.076, "quench_ps": 14.4, "structure_from_learned_potential": {"lattice_angstrom": [[10.88, 0.0, 0.0], [0.0, 10.88, 0.0], [0.0, 0.0, 30.853]], "sites_fractional": [["Si", 0.0245, 0.0095, 0.4389], ["Si", 0.2223, 0.2242, 0.4397], ["Si", 0.973, 0.4695, 0.4489], ["Si", 0.2617, 0.7711, 0.4358], ["Si", 0.4725, 0.9713, 0.4395], ["Si", 0.772, 0.2546, 0.4392], ["Si", 0.5073, 0.5111, 0.4462], ["Si", 0.721, 0.716, 0.448], ["Si", 0.1181, 0.3748, 0.3992], ["Si", 0.372, 0.1217, 0.3969], ["Si", 0.125, 0.8754, 0.3911], ["Si", 0.3715, 0.6173, 0.3985], ["Si", 0.6198, 0.3692, 0.4007], ["Si", 0.8774, 0.1156, 0.3956], ["Si", 0.6248, 0.8656, 0.4001], ["Si", 0.8728, 0.6192, 0.4028], ["Si", 0.9991, 0.2485, 0.3528], ["Si", 0.2509, 0.0017, 0.3503], ["Si", 0.9932, 0.7436, 0.354], ["Si", 0.2456, 0.4963, 0.3541], ["Si", 0.4984, 0.2488, 0.354], ["Si", 0.7462, 0.9933, 0.354], ["Si", 0.498, 0.7455, 0.3539], ["Si", 0.7475, 0.4977, 0.3554], ["Si", 0.125, 0.125, 0.3086], ["Si", 0.375, 0.375, 0.3086], ["Si", 0.125, 0.625, 0.3086], ["Si", 0.375, 0.875, 0.3086], ["Si", 0.625, 0.125, 0.3086], ["Si", 0.875, 0.375, 0.3086], ["Si", 0.625, 0.625, 0.3086], ["Si", 0.875, 0.875, 0.3086], ["Si", 0.0, 0.0, 0.2645], ["Si", 0.25, 0.25, 0.2645], ["Si", 0.0, 0.5, 0.2645], ["Si", 0.25, 0.75, 0.2645], ["Si", 0.5, 0.0, 0.2645], ["Si", 0.75, 0.25, 0.2645], ["Si", 0.5, 0.5, 0.2645], ["Si", 0.75, 0.75, 0.2645], ["Si", 0.125, 0.375, 0.2204], ["Si", 0.375, 0.125, 0.2204], ["Si", 0.125, 0.875, 0.2204], ["Si", 0.375, 0.625, 0.2204], ["Si", 0.625, 0.375, 0.2204], ["Si", 0.875, 0.125, 0.2204], ["Si", 0.625, 0.875, 0.2204], ["Si", 0.875, 0.625, 0.2204], ["Si", 0.0, 0.25, 0.1763], ["Si", 0.25, 0.0, 0.1763], ["Si", 0.0, 0.75, 0.1763], ["Si", 0.25, 0.5, 0.1763], ["Si", 0.5, 0.25, 0.1763], ["Si", 0.75, 0.0, 0.1763], ["Si", 0.5, 0.75, 0.1763], ["Si", 0.75, 0.5, 0.1763], ["Si", 0.125, 0.125, 0.1322], ["Si", 0.375, 0.375, 0.1322], ["Si", 0.125, 0.625, 0.1322], ["Si", 0.375, 0.875, 0.1322], ["Si", 0.625, 0.125, 0.1322], ["Si", 0.875, 0.375, 0.1322], ["Si", 0.625, 0.625, 0.1322], ["Si", 0.875, 0.875, 0.1322], ["Si", 0.9971, 0.9998, 0.0876], ["Si", 0.2485, 0.2531, 0.0881], ["Si", 0.9954, 0.5005, 0.0878], ["Si", 0.2563, 0.7464, 0.0889], ["Si", 0.5007, 0.9987, 0.0864], ["Si", 0.7574, 0.2475, 0.0876], ["Si", 0.5007, 0.4988, 0.088], ["Si", 0.7462, 0.757, 0.0862], ["Si", 0.116, 0.3709, 0.0439], ["Si", 0.3787, 0.1328, 0.0445], ["Si", 0.132, 0.8751, 0.048], ["Si", 0.3747, 0.6191, 0.0425], ["Si", 0.6384, 0.3822, 0.0462], ["Si", 0.8758, 0.1219, 0.04], ["Si", 0.6208, 0.8767, 0.0374], ["Si", 0.8759, 0.6329, 0.044], ["Si", 0.0269, 0.2209, 0.9959], ["Si", 0.2377, 0.016, 0.0041], ["Si", 0.0278, 0.7367, 0.0034], ["Si", 0.2189, 0.5161, 0.0018], ["Si", 0.5259, 0.2471, 0.0043], ["Si", 0.7231, 0.0316, 0.9931], ["Si", 0.513, 0.7216, 0.9951], ["Si", 0.7357, 0.5278, 0.9994], ["O", 0.1363, 0.1175, 0.9892], ["O", 0.6249, 0.352, 0.8373], ["O", 0.4284, 0.4428, 0.7224], ["Ti", 0.6384, 0.0947, 0.5193], ["Ti", 0.2795, 0.9249, 0.5838], ["Ti", 0.5875, 0.0774, 0.7842], ["Ti", 0.3775, 0.8592, 0.8059], ["O", 0.5686, 0.217, 0.55], ["O", 0.197, 0.1381, 0.6539], ["O", 0.7492, 0.8991, 0.6811], ["Ti", 0.6992, 0.0232, 0.8861], ["Ti", 0.9043, 0.1477, 0.7608], ["O", 0.8617, 0.22, 0.712], ["Sm", 0.0267, 0.1721, 0.8865], ["O", 0.8757, 0.1285, 0.6296], ["O", 0.914, 0.6715, 0.896], ["O", 0.4465, 0.7482, 0.8433], ["Ti", 0.6188, 0.4931, 0.7297], ["Ti", 0.1382, 0.5553, 0.673], ["O", 0.5625, 0.4319, 0.6022], ["O", 0.7183, 0.7444, 0.8188], ["O", 0.9957, 0.5361, 0.7031], ["O", 0.9819, 0.8041, 0.827], ["O", 0.4168, 0.761, 0.7525], ["O", 0.805, 0.1824, 0.8825], ["Ti", 0.3748, 0.1134, 0.8543], ["O", 0.3858, 0.2804, 0.8106], ["O", 0.1028, 0.3708, 0.869], ["O", 0.2742, 0.6442, 0.6986], ["O", 0.485, 0.3289, 0.9626], ["O", 0.2295, 0.9687, 0.5288], ["O", 0.085, 0.603, 0.6192], ["Ti", 0.0768, 0.7785, 0.6098], ["O", 0.7393, 0.178, 0.4825], ["Sm", 0.0146, 0.4596, 0.5656], ["Ti", 0.1151, 0.8505, 0.5179], ["O", 0.858, 0.43, 0.8552], ["O", 0.9646, 0.7905, 0.6552], ["O", 0.009, 0.4988, 0.498], ["O", 0.4159, 0.4598, 0.8796], ["O", 0.6249, 0.624, 0.9865], ["O", 0.6326, 0.926, 0.7624], ["Ti", 0.9227, 0.8726, 0.7036], ["Ti", 0.9007, 0.5973, 0.747], ["O", 0.8887, 0.9769, 0.7576], ["Ti", 0.5241, 0.2749, 0.6029], ["O", 0.0223, 0.9747, 0.8942], ["O", 0.7652, 0.7513, 0.4969], ["O", 0.3534, 0.2795, 0.5771], ["Ti", 0.7766, 0.278, 0.8379], ["O", 0.5447, 0.1757, 0.7394], ["Sm", 0.7057, 0.5437, 0.6263], ["O", 0.1242, 0.6273, 0.9894], ["O", 0.7042, 0.9868, 0.5559], ["O", 0.7004, 0.7514, 0.5989], ["O", 0.1879, 0.7701, 0.9038], ["O", 0.2952, 0.203, 0.7303], ["O", 0.0856, 0.2551, 0.5967], ["O", 0.996, 0.5767, 0.7958], ["O", 0.5102, 0.5364, 0.7857], ["Ti", 0.0357, 0.1013, 0.626], ["Ti", 0.8152, 0.5448, 0.8995], ["O", 0.8323, 0.3821, 0.6295], ["O", 0.2086, 0.1395, 0.836], ["Ti", 0.2395, 0.2818, 0.6229], ["O", 0.3583, 0.9547, 0.8725], ["O", 0.142, 0.3731, 0.7817], ["O", 0.8022, 0.4823, 0.9552], ["Ti", 0.0226, 0.8158, 0.9026], ["O", 0.209, 0.773, 0.5676], ["Ti", 0.102, 0.7303, 0.7919], ["O", 0.4454, 0.7521, 0.949], ["Ti", 0.3408, 0.8155, 0.6903], ["Ti", 0.6441, 0.8158, 0.7154], ["Ti", 0.3294, 0.8438, 0.918], ["O", 0.616, 0.1371, 0.9881], ["O", 0.6471, 0.3767, 0.6904], ["O", 0.8679, 0.3624, 0.453], ["O", 0.2122, 0.4606, 0.5507], ["O", 0.9865, 0.8136, 0.9613], ["O", 0.6308, 0.6338, 0.6977], ["Ti", 0.1761, 0.0719, 0.7107], ["Ti", 0.3304, 0.3806, 0.526], ["O", 0.2427, 0.8335, 0.6433], ["O", 0.2397, 0.6064, 0.788], ["O", 0.3478, 0.2073, 0.9021], ["O", 0.7733, 0.496, 0.756], ["O", 0.7443, 0.1661, 0.7898], ["O", 0.6137, 0.6132, 0.4567], ["Ti", 0.3638, 0.5964, 0.7532], ["O", 0.4343, 0.9587, 0.5946], ["O", 0.8351, 0.573, 0.5691], ["O", 0.5224, 0.0236, 0.485], ["O", 0.6225, 0.8737, 0.8919], ["O", 0.1195, 0.1205, 0.4515], ["O", 0.4437, 0.4663, 0.4913], ["O", 0.0408, 0.7671, 0.7398], ["O", 0.5709, 0.1, 0.8511], ["O", 0.2742, 0.9427, 0.7204], ["Ti", 0.439, 0.2772, 0.7099], ["O", 0.268, 0.2784, 0.486], ["O", 0.6369, 0.1723, 0.6348], ["O", 0.0274, 0.0089, 0.6858], ["O", 0.9902, 0.2557, 0.9478], ["O", 0.9999, 0.9334, 0.4836], ["O", 0.7987, 0.9684, 0.8428], ["O", 0.2587, 0.4476, 0.9573], ["Ti", 0.3664, 0.3631, 0.9238], ["O", 0.0916, 0.9657, 0.5985], ["Ti", 0.8085, 0.7315, 0.5542], ["Ti", 0.7791, 0.2509, 0.658], ["Ti", 0.0218, 0.4119, 0.8245], ["O", 0.217, 0.8476, 0.8056], ["O", 0.9462, 0.2512, 0.8131], ["Ti", 0.8355, 0.8568, 0.8028], ["O", 0.1781, 0.7434, 0.4787], ["O", 0.3704, 0.8661, 0.4508], ["O", 0.4079, 0.2558, 0.6531], ["O", 0.9767, 0.7819, 0.5596], ["O", 0.4202, 0.0229, 0.7955], ["O", 0.508, 0.8496, 0.678], ["O", 0.8135, 0.7529, 0.7405], ["O", 0.759, 0.0065, 0.9433], ["Sm", 0.6264, 0.9485, 0.6181], ["Ti", 0.2234, 0.2358, 0.7866], ["O", 0.2917, 0.9482, 0.9611], ["Ti", 0.6076, 0.7331, 0.8622], ["Ti", 0.4795, 0.4144, 0.8279], ["O", 0.6595, 0.595, 0.8894], ["O", 0.2011, 0.41, 0.6586], ["O", 0.0898, 0.1325, 0.7576]]}, "structure_after_r2scan": {"lattice_angstrom": [[10.88, 0.0, 0.0], [0.0, 10.88, 0.0], [0.0, 0.0, 30.853]], "sites_fractional": [["Si", 0.0259, 0.013, 0.4371], ["Si", 0.2214, 0.2265, 0.4382], ["Si", 0.979, 0.4699, 0.4476], ["Si", 0.2651, 0.7738, 0.4346], ["Si", 0.4781, 0.9687, 0.4388], ["Si", 0.7752, 0.2596, 0.4396], ["Si", 0.5101, 0.5121, 0.4448], ["Si", 0.7212, 0.7157, 0.4454], ["Si", 0.1188, 0.3753, 0.3978], ["Si", 0.3757, 0.1229, 0.3986], ["Si", 0.1275, 0.8778, 0.3906], ["Si", 0.3715, 0.6173, 0.3985], ["Si", 0.6221, 0.37, 0.4008], ["Si", 0.876, 0.1178, 0.3959], ["Si", 0.6262, 0.8646, 0.3983], ["Si", 0.8758, 0.6193, 0.4029], ["Si", 0.9989, 0.248, 0.3523], ["Si", 0.254, 0.0045, 0.3506], ["Si", 0.9948, 0.745, 0.3538], ["Si", 0.2466, 0.4969, 0.3533], ["Si", 0.4998, 0.2493, 0.3542], ["Si", 0.747, 0.9947, 0.3533], ["Si", 0.4975, 0.7449, 0.3532], ["Si", 0.7494, 0.4984, 0.3552], ["Si", 0.125, 0.125, 0.3086], ["Si", 0.375, 0.375, 0.3086], ["Si", 0.125, 0.625, 0.3086], ["Si", 0.375, 0.875, 0.3086], ["Si", 0.625, 0.125, 0.3086], ["Si", 0.875, 0.375, 0.3086], ["Si", 0.625, 0.625, 0.3086], ["Si", 0.875, 0.875, 0.3086], ["Si", 0.0, 0.0, 0.2645], ["Si", 0.25, 0.25, 0.2645], ["Si", 0.0, 0.5, 0.2645], ["Si", 0.25, 0.75, 0.2645], ["Si", 0.5, 0.0, 0.2645], ["Si", 0.75, 0.25, 0.2645], ["Si", 0.5, 0.5, 0.2645], ["Si", 0.75, 0.75, 0.2645], ["Si", 0.125, 0.375, 0.2204], ["Si", 0.375, 0.125, 0.2204], ["Si", 0.125, 0.875, 0.2204], ["Si", 0.375, 0.625, 0.2204], ["Si", 0.625, 0.375, 0.2204], ["Si", 0.875, 0.125, 0.2204], ["Si", 0.625, 0.875, 0.2204], ["Si", 0.875, 0.625, 0.2204], ["Si", 0.0, 0.25, 0.1763], ["Si", 0.25, 0.0, 0.1763], ["Si", 0.0, 0.75, 0.1763], ["Si", 0.25, 0.5, 0.1763], ["Si", 0.5, 0.25, 0.1763], ["Si", 0.75, 0.0, 0.1763], ["Si", 0.5, 0.75, 0.1763], ["Si", 0.75, 0.5, 0.1763], ["Si", 0.125, 0.125, 0.1322], ["Si", 0.375, 0.375, 0.1322], ["Si", 0.125, 0.625, 0.1322], ["Si", 0.375, 0.875, 0.1322], ["Si", 0.625, 0.125, 0.1322], ["Si", 0.875, 0.375, 0.1322], ["Si", 0.625, 0.625, 0.1322], ["Si", 0.875, 0.875, 0.1322], ["Si", 0.9963, 0.0009, 0.0876], ["Si", 0.2475, 0.2547, 0.0884], ["Si", 0.9943, 0.5018, 0.088], ["Si", 0.2555, 0.7482, 0.0889], ["Si", 0.4994, 0.001, 0.0861], ["Si", 0.7557, 0.2494, 0.0875], ["Si", 0.4999, 0.5004, 0.0877], ["Si", 0.7447, 0.7587, 0.0863], ["Si", 0.1165, 0.3739, 0.0442], ["Si", 0.3773, 0.1367, 0.0441], ["Si", 0.1336, 0.8792, 0.0477], ["Si", 0.3736, 0.622, 0.042], ["Si", 0.6389, 0.3856, 0.0453], ["Si", 0.8741, 0.1236, 0.0399], ["Si", 0.6202, 0.8802, 0.0368], ["Si", 0.8744, 0.635, 0.0441], ["Si", 0.0235, 0.2268, 0.9977], ["Si", 0.2344, 0.0243, 0.0036], ["Si", 0.0286, 0.7388, 0.0051], ["Si", 0.2177, 0.5196, 0.002], ["Si", 0.5259, 0.2501, 0.0044], ["Si", 0.7214, 0.0359, 0.993], ["Si", 0.5112, 0.727, 0.9956], ["Si", 0.7336, 0.5345, 0.9987], ["O", 0.1315, 0.1227, 0.9866], ["O", 0.6297, 0.3684, 0.8347], ["O", 0.4475, 0.4575, 0.7179], ["Ti", 0.6644, 0.0715, 0.5172], ["Ti", 0.2838, 0.9325, 0.5793], ["Ti", 0.5903, 0.1007, 0.7824], ["Ti", 0.3779, 0.8788, 0.8068], ["O", 0.5967, 0.1488, 0.563], ["O", 0.1964, 0.1714, 0.6523], ["O", 0.7566, 0.9191, 0.6793], ["Ti", 0.7002, 0.0376, 0.8859], ["Ti", 0.9115, 0.1688, 0.759], ["O", 0.8735, 0.2455, 0.7101], ["Sm", 0.0284, 0.1823, 0.889], ["O", 0.8837, 0.1474, 0.6271], ["O", 0.9164, 0.6862, 0.893], ["O", 0.4482, 0.7587, 0.8405], ["Ti", 0.6294, 0.5141, 0.7262], ["Ti", 0.148, 0.5714, 0.6716], ["O", 0.5828, 0.4201, 0.5906], ["O", 0.7135, 0.765, 0.8146], ["O", 0.0039, 0.5536, 0.7016], ["O", 0.9771, 0.8208, 0.8203], ["O", 0.4199, 0.7848, 0.7513], ["O", 0.805, 0.1981, 0.8814], ["Ti", 0.3802, 0.1292, 0.8537], ["O", 0.3927, 0.2927, 0.8097], ["O", 0.1055, 0.3887, 0.8696], ["O", 0.2862, 0.6594, 0.6964], ["O", 0.4872, 0.3351, 0.9624], ["O", 0.2331, 0.9748, 0.5242], ["O", 0.091, 0.6219, 0.6189], ["Ti", 0.0799, 0.794, 0.6077], ["O", 0.7404, 0.186, 0.4842], ["Sm", 0.008, 0.4697, 0.5665], ["Ti", 0.117, 0.8559, 0.5148], ["O", 0.8617, 0.4456, 0.8543], ["O", 0.9673, 0.8122, 0.6525], ["O", 0.027, 0.4984, 0.4961], ["O", 0.4219, 0.4707, 0.8793], ["O", 0.621, 0.6278, 0.9849], ["O", 0.6435, 0.9521, 0.7603], ["Ti", 0.9286, 0.8907, 0.7019], ["Ti", 0.9093, 0.6174, 0.7453], ["O", 0.8947, 0.999, 0.7552], ["Ti", 0.537, 0.2706, 0.6013], ["O", 0.0201, 0.9783, 0.894], ["O", 0.7688, 0.758, 0.4933], ["O", 0.3755, 0.2676, 0.5685], ["Ti", 0.7812, 0.2941, 0.8366], ["O", 0.5502, 0.2019, 0.737], ["Sm", 0.7085, 0.559, 0.6207], ["O", 0.1216, 0.6292, 0.9884], ["O", 0.7448, 0.9543, 0.5487], ["O", 0.6947, 0.7651, 0.5972], ["O", 0.1928, 0.7801, 0.9034], ["O", 0.3, 0.2261, 0.7281], ["O", 0.0918, 0.2631, 0.591], ["O", 0.0039, 0.5935, 0.7938], ["O", 0.5096, 0.551, 0.7847], ["Ti", 0.0467, 0.1189, 0.6234], ["Ti", 0.8162, 0.5594, 0.8981], ["O", 0.8546, 0.3993, 0.6218], ["O", 0.2144, 0.1526, 0.8341], ["Ti", 0.247, 0.3134, 0.612], ["O", 0.3629, 0.9666, 0.87], ["O", 0.1511, 0.3901, 0.7831], ["O", 0.8007, 0.4966, 0.9531], ["Ti", 0.0257, 0.8222, 0.9061], ["O", 0.2111, 0.7817, 0.5649], ["Ti", 0.1054, 0.7509, 0.7894], ["O", 0.445, 0.764, 0.9492], ["Ti", 0.3461, 0.8346, 0.6879], ["Ti", 0.6485, 0.8394, 0.7134], ["Ti", 0.3326, 0.8569, 0.9176], ["O", 0.613, 0.1398, 0.9859], ["O", 0.6782, 0.4192, 0.6829], ["O", 0.871, 0.366, 0.4548], ["O", 0.2294, 0.4425, 0.5657], ["O", 0.9859, 0.8192, 0.9633], ["O", 0.6305, 0.6605, 0.6987], ["Ti", 0.1794, 0.096, 0.7065], ["Ti", 0.3355, 0.3794, 0.5246], ["O", 0.2493, 0.842, 0.6406], ["O", 0.2459, 0.6287, 0.7852], ["O", 0.3482, 0.2182, 0.9017], ["O", 0.7796, 0.5196, 0.7555], ["O", 0.7507, 0.1842, 0.7879], ["O", 0.6137, 0.615, 0.4574], ["Ti", 0.373, 0.6204, 0.752], ["O", 0.4386, 0.9582, 0.5912], ["O", 0.8412, 0.6034, 0.5657], ["O", 0.5402, 0.0134, 0.4843], ["O", 0.6182, 0.8896, 0.8891], ["O", 0.1182, 0.125, 0.4513], ["O", 0.4477, 0.4635, 0.4907], ["O", 0.0494, 0.7843, 0.7363], ["O", 0.5729, 0.1177, 0.8493], ["O", 0.2791, 0.9659, 0.7153], ["Ti", 0.4399, 0.2941, 0.7059], ["O", 0.262, 0.2876, 0.4851], ["O", 0.6472, 0.1995, 0.6424], ["O", 0.034, 0.0282, 0.6837], ["O", 0.9832, 0.2694, 0.9503], ["O", 0.9983, 0.938, 0.482], ["O", 0.8003, 0.9856, 0.8424], ["O", 0.2587, 0.4526, 0.9566], ["Ti", 0.3708, 0.3742, 0.924], ["O", 0.1074, 0.9824, 0.5976], ["Ti", 0.8053, 0.7663, 0.5512], ["Ti", 0.7977, 0.275, 0.6554], ["Ti", 0.0276, 0.4295, 0.8248], ["O", 0.2169, 0.8704, 0.8039], ["O", 0.9503, 0.2704, 0.8115], ["Ti", 0.8317, 0.8794, 0.7998], ["O", 0.1802, 0.7442, 0.4774], ["O", 0.3749, 0.8655, 0.4514], ["O", 0.4124, 0.2803, 0.6471], ["O", 0.9809, 0.8038, 0.5582], ["O", 0.4259, 0.039, 0.793], ["O", 0.5136, 0.8738, 0.6768], ["O", 0.8217, 0.7738, 0.738], ["O", 0.7607, 0.0145, 0.9422], ["Sm", 0.6369, 0.969, 0.6137], ["Ti", 0.2289, 0.2504, 0.7856], ["O", 0.291, 0.963, 0.9591], ["Ti", 0.6086, 0.7486, 0.8592], ["Ti", 0.4825, 0.4295, 0.827], ["O", 0.6622, 0.6097, 0.8859], ["O", 0.2057, 0.4268, 0.6552], ["O", 0.0948, 0.155, 0.755]]}, "definitions": "The barrier for holes is the channel's valence edge less the insulator's, and that for electrons is the insulator's conduction edge less the channel's. By our own rule, the glass's valence edge passes over one filled level for every 20 anions, which in oxides usually puts it 0.2 to 0.7 eV under the highest, and with nitrogen can put it further. Its conduction edge passes over up to as many empty levels that are spread over fewer than ten atoms.", "run_times": ["r²SCAN and HSE06 on the channel's crystal in our DFT code (8 atoms): 26 s on 16 vCPUs (Intel Xeon).", "melt, quench and vibrations of the glass with PET-MAD, 6 runs (103 atoms): 820 to 1,685 s each on 4 vCPUs (AMD EPYC, Intel Xeon).", "r²SCAN relaxation of the glass in our DFT code, 6 runs (103 atoms): 212 to 670 s each on 16 vCPUs (AMD EPYC, Intel Xeon).", "levels of the glass in our DFT code, once with HSE06 and twice with dielectric-dependent PBE0, 6 runs (103 atoms): 325 to 711 s each on 16 vCPUs (AMD EPYC, Intel Xeon).", "melt and quench of the insulator on the channel with PET-MAD, 10 runs (219 atoms): 432 to 1,311 s each on 16 vCPUs (AMD EPYC, Intel Xeon).", "r²SCAN relaxation of the stack in our DFT code, 10 runs (219 atoms): 181 to 573 s each on 16 vCPUs (Intel Xeon)."]}